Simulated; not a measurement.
{"formula": "Li5H4F", "space_group": "R-3m", "property": "relaxed structure and formation energy", "method": {"name": "r²SCAN", "program": "dft", "known_error": "On compounds other than oxides and halides in our tests, it missed measured formation enthalpies by 0.06 eV per atom and volumes by 1.6% on average. Its competing phases and elements may have used any of our builds. Put on one zero, their energies agreed within 0.13 meV per atom in nine of ten, but about one magnetic run in fifty ended in another state."}, "notes": ["A learned potential took the relaxation's first steps, and DFT finished it. No distortion of lower symmetry was looked for, except any that an order of spins or orbitals brings, so the crystal may be unstable against one.", "The hull is built from a list of measured and predicted phases of these elements, in the same method. Most of those were relaxed by a learned potential and then loosely by DFT, which in a few left the potential's cell as it was.", "The formation energy leaves out zero-point energy, which matters with so much hydrogen.", "A label such as Li1 counts that element's sites, in the structure's order.", "The formation energy is relative to bcc Li, H₂ molecules and F₂ molecules.", "Our list of phases has no other structure of this formula, so none was compared.", "The gap in r²SCAN is typically 20 to 30% too narrow, by our tests."], "structure": {"cell": {"a": 2.828, "c": 34.766}, "sites": [["Li", "3a", 0, 0, 0], ["Li", "6c", 0, 0, 0.1997], ["Li", "6c", 0, 0, 0.3998], ["H", "6c", 0, 0, 0.0997], ["H", "6c", 0, 0, 0.3001], ["F", "3b", 0, 0, 0.5]], "relaxed_in": "r²SCAN", "before_relaxation": {"source": "a calculated one from the Alexandria database", "space_group": "R-3m", "cell": {"a": 2.849, "c": 34.946}, "sites": [["Li", "3a", 0, 0, 0], ["Li", "6c", 0, 0, 0.2004], ["Li", "6c", 0, 0, 0.3993], ["H", "6c", 0, 0, 0.099], ["H", "6c", 0, 0, 0.3003], ["F", "3b", 0, 0, 0.5]]}}, "values": {"formation_energy_eV_per_atom": -1.002, "energy_above_hull_meV_per_atom": 7, "cohesive_energy_eV_per_atom": 2.81, "band_gap_eV": 4.31, "gap_is_direct": true, "least_direct_gap_eV": 4.31, "density_g_per_cm3": 1.19, "volume_Å3_per_atom": 8.03, "magnetic_order": "none", "dimensions_of_bonding": 3, "is_polar": false, "nearest_neighbours_Å": {"Li–F": 2.0, "Li–H": 2.0}, "neighbours": {"Li1": "6 H at 2.00 Å [LiH₆ octahedron]", "Li2": "3 F at 2.00 Å and 3 H at 2.01 Å [LiF₃H₃ octahedron]", "Li3": "6 H at 2.00 Å [LiH₆ octahedron]", "H1": "6 Li (3 at 2.00 and 3 at 2.01 Å)", "H2": "6 Li at 2.00 Å", "F": "6 Li at 2.00 Å"}, "shortest_distances_of_other_pairs_Å": {"Li–Li": 2.82}, "lowest_mixture_of_other_formulas": [{"formula": "LiH", "space_group": "Fm-3m", "share_of_atoms": 0.8, "formation_energy_eV_per_atom": -0.468, "structure_is_from": "the Materials Project"}, {"formula": "LiF", "space_group": "Fm-3m", "share_of_atoms": 0.2, "formation_energy_eV_per_atom": -3.171, "structure_is_from": "the Materials Project"}], "energy_above_that_mixture_meV_per_atom": 7}, "notes_on_the_results": {"notes": ["Through their 6 H, Li1 and Li3 each share edges with 12 Li, and corners with 6 Li (Li–H–Li 179 to 180°). Through its 3 H and 3 F, Li2 shares edges with 12 Li, and corners with 6 Li (Li–F/H–Li 179 to 180°).", "The relaxed crystal is itself among the listed phases, one from Alexandria.", "No moments survive from a start with parallel spins.", "The band gap is direct, at the zone-boundary point k = (0.5, 0, 0.5). Here k is in the reciprocal axes of the conventional cell."]}, "run_times": {"relaxation_and_ground_state": ["The learned potential PET-MAD, first guess at the structure, which DFT may not use (10 atoms): 13 s on 4 vCPUs (AMD EPYC).", "r²SCAN single point, 2 runs (10 atoms): 8 s (128 k-points, spin-polarised) and 8 s (675 k-points) on 4 vCPUs (Intel Xeon).", "r²SCAN relaxation (10 atoms, 128 k-points, 4 steps): 4 s on 4 vCPUs (AMD EPYC).", "r²SCAN single point with band energies, 3 runs (10 atoms, 128 k-points): from 5 s (bands at 11 k-points) to 8 s (bands at 90 k-points) on 4 vCPUs (Intel Xeon), summing to 19 s.", "Together these used 3.5 vCPU-minutes."]}}